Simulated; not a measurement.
{"formula": "Rb2Cd(SeO3)2", "space_group": "R-3m", "property": "point defect", "of": {"defect": "interstitial Rb"}, "method": {"name": "HSE06 supercell at one k-point, with the atoms held where r²SCAN left them after a search in PBEsol, and corrected for its size", "program": "VASP 6.6.1, with our DFT code for the band gap and the permittivities, and pydefect 0.10.1 for the correction"}, "notes": ["Charges from +1 to −1 were calculated, in a supercell of 66 atoms whose images lie 11.0 Å apart. There, at one mean-value k-point, away from Γ, VASP relaxed seven defect structures with PBEsol, and then, with r²SCAN, the best at each charge that the defect held. A relaxation stops, often at its first step in the second functional, once it is predicted to gain under 4 meV more in the first or 8 meV in the second, and that gain is counted. One that runs out of steps may have up to 50 meV left. The size correction (after Kumagai and Oba) uses a static permittivity of 5.0 to 9.0 by axis.", "Only its likeliest places were calculated, so a lower one may have been missed. Only the nearest neighbours are listed, so longer bonds may be left out.", "The remaining notes are on the crystal's structure and ground state.", "The gap in r²SCAN is typically 20 to 30% too narrow, by our tests."], "caution": "Some of these results are doubtful; see the notes after them.", "structure": {"cell": {"a": 5.756, "c": 19.718}, "sites": [["Rb", "6c", 0, 0, 0.1968], ["Cd", "3a", 0, 0, 0], ["Se", "6c", 0, 0, 0.3732], ["O", "18h", 0.1546, 0.8454, 0.5903]], "relaxed_in": "r²SCAN", "starting_structure": "a measured one from the Crystallography Open Database"}, "values": {"host_band_gap_eV": 5.45, "stable_charges": [1], "further_charges_may_be_stable": true, "transition_levels": []}, "ground_state": {"method": "r²SCAN", "program": "our DFT code", "energy_above_hull_meV_per_atom": 0, "magnetic_order": "none"}, "notes_on_the_results": {"notes": ["VASP then ran HSE06 on three of the defect's structures and on the perfect cell, with the atoms held. Those are the states that were stable in r²SCAN or might become so, and the hybrid hasn't tested any other charge. The valence-band top is the perfect cell's highest level, moved by r²SCAN's step from its k-point to the true top, and the gap of 5.4 eV is HSE06's by our DFT code.", "The study in r²SCAN has these doubts. A charge more negative than 0 would be unusual for this defect, and isn't counted. Whether a charge more negative than +1 is stable isn't known, since that turns on an energy that this method can't give. The hybrid ran only on its structures, so a level beside a charge of −1 isn't settled here either.", "As the Fermi level rises through the gap, the defect's charge seems to go from +1 to −1. (+1/−1) isn't settled, and came out 4.54 eV above the valence-band top and 0.90 eV below the conduction-band bottom. It takes more than one electron at once (negative U), and there the charge 0 lies 0.25 eV higher.", "Counting from the valence-band top, the study from r²SCAN's energies, in the same gap, has (+1/−1) at 4.45 eV. Not all of that study's levels are settled.", "At a charge of +1, it has 6 O at 2.63 to 3.04 Å, 2 Se at 3.03 to 3.08 Å and 1 Rb at 3.14 Å, and one O atom has moved 0.9 Å away from it. At a charge of −1, it has 6 O at 2.49 to 2.78 Å and 1 Se at 3.03 Å, and one Se atom has moved 0.8 Å away from it.", "At a charge of −1 at least one starting structure didn't settle, or rearranged the whole cell, and is left out. At a charge of −1 the defect has more electrons than its kind usually holds. The extra electrons may be trapped on the host's atoms beside it, and no run shows whether they would be lower if trapped far away.", "HSE06 often makes so wide a gap too narrow, by a few tenths of an eV or, in the widest, by over 2 eV, so levels may lie further from one edge or both than is given, and one just inside the true gap may be missed."], "on_the_method": {"known_error": "This sort of defect wasn't checked systematically, but donors' levels deeper than 0.1 eV were 0.3 eV from measured ones on average, and anion vacancies' 0.5 eV."}}, "run_times": {"this_property": ["Our DFT code, r²SCAN single point (11 atoms, 4×4×4 k-mesh): 9 s on 4 vCPUs (Intel Xeon).", "Our DFT code, HSE06 single point with band energies (11 atoms, 36 k-points, bands at 3 k-points): 24 s on 16 vCPUs (Intel Xeon).", "Our DFT code, r²SCAN single point with band energies (11 atoms, 108 k-points, bands at 4 k-points): 11 s on 4 vCPUs (Intel Xeon).", "Our DFT code, r²SCAN DFPT Γ-point phonons, permittivity and Born charges with their ground state (11 atoms, 4×4×4 k-mesh, further k-points of its own for the field's response): 36 s on 16 vCPUs (Intel Xeon).", "pydefect, finite-size charge corrections, 9 runs: 2 to 3 s each on 4 vCPUs (AMD EPYC), summing to 22 s.", "Its runs, timed or not, include those on the perfect crystal, and the semilocal search for the defect's structures."]}}